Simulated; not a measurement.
{"formula": "Sr2MgH6", "space_group": "P-3m1", "property": "surface energy and band edges", "of": {"face": "(0 0 0 1)", "termination": "Sr, with 3 H at 0.12 Å beneath it as cut"}, "method": {"name": "r²SCAN on a slab, with HSE06 for the band edges that are marked so", "program": "dft", "known_error": "In our tests on ten faces, ionisation energies were on average 0.4 eV off in HSE06 and 0.8 in r²SCAN, and up to 1.1 and 1.7 too low (MgO), and seven faces' affinities 0.3 and 0.4 eV off on average, and up to 0.9 and 1.2; the surface energy is untested."}, "notes": ["The cut breaks 23.1 Sr–H (2.57 Å) bonds per nm², for the two new faces together.", "The slab is bare and stoichiometric. A learned potential (PET-OMat) chose its cut and starting positions, from which r²SCAN relaxed it, with its middle held. A reconstruction may have been missed.", "The remaining notes are on the crystal's structure and ground state.", "The gap in r²SCAN is typically 20 to 30% too narrow, by our tests."], "structure": {"cell": {"a": 5.471, "c": 4.187}, "sites": [["Sr", "2d", "1/3", "2/3", 0.2636], ["Mg", "1a", 0, 0, 0], ["H", "6i", 0.1767, 0.8233, 0.7652]], "relaxed_in": "r²SCAN", "starting_structure": "a calculated one from the Materials Project", "slab": {"atoms": 45, "thickness_A": 20.9, "surface_cell": {"a": 5.47, "b": 5.47, "gamma": 120.0}}}, "values": {"surface_energy_J_per_m2": 0.5, "ionisation_energy_eV": 3.82, "electron_affinity_eV": 0.51, "ionisation_energy_hse06_eV": 4.16, "electron_affinity_hse06_eV": 0.44, "tensile_surface_stress_averaged_over_directions_N_per_m": 0.3, "outer_atoms_move_out_from_slab_middle_A": {"Sr": -0.14}}, "ground_state": {"method": "r²SCAN", "program": "dft", "energy_above_hull_meV_per_atom": 5, "magnetic_order": "none"}, "run_times": {"this_property": ["The learned potential PET-OMat, first guess at the structure, which DFT may not use (9 atoms): 7 s on 4 vCPUs (AMD EPYC).", "The learned potential PET-OMat, screening and relaxations of candidate slabs, 3 runs (at most 128 atoms): from 71 s (1 face) to 11 min (12 faces) on 16 vCPUs (AMD EPYC), summing to 13 min.", "r²SCAN relaxation in a fixed cell (27 atoms, 9 k-points, cell with vacuum, 4 steps): 13 s on 4 vCPUs (AMD EPYC).", "r²SCAN relaxation in a fixed cell, 5 runs (cell with vacuum): from 9 s (45 atoms, 9 k-points, 4 steps) to 12 s (54 atoms, 9 k-points, 3 steps) on 16 vCPUs (AMD EPYC), summing to 52 s.", "r²SCAN single point, 9 runs: from 4 s (9 atoms, 96 k-points) to 17 s (36 atoms, 9 k-points, cell with vacuum) on 4 vCPUs (AMD EPYC), summing to 93 s.", "r²SCAN single point, 3 runs (cell with vacuum): from 7 s (36 atoms, 16 k-points) to 14 s (54 atoms, 16 k-points) on 16 vCPUs (AMD EPYC), summing to 33 s.", "r²SCAN single point with band energies, 3 runs (cell with vacuum): from 11 s (45 atoms, 16 k-points, bands at 12 k-points) to 29 s (54 atoms, 16 k-points, bands at 26 k-points) on 16 vCPUs (AMD EPYC), summing to 58 s.", "r²SCAN single point with band energies, 2 runs (9 atoms, bands at 1 k-point): 4 s (80 k-points) and 5 s (60 k-points) on 4 vCPUs (AMD EPYC).", "HSE06 single point with band energies (9 atoms, 60 k-points, bands at 2 k-points): 9 s on 16 vCPUs (AMD EPYC).", "HSE06 single point, 3 runs (9 k-points, cell with vacuum): from 13 s (27 atoms) to 23 s (36 atoms) on 16 vCPUs (AMD EPYC), summing to 54 s.", "Together these used 4.6 vCPU-hours.", "These runs were for 3 cuts of its faces together."]}}